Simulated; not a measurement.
{"formula": "La2CoIrO6", "space_group": "P2_1/c", "property": "surface energy and work function", "of": {"face": "(1 1 -3)", "termination": "O, with 3 O at 0.43 Å beneath it as cut"}, "method": {"name": "r²SCAN on a slab", "program": "The DFT code (and the DFT code for the ground state's spin–orbit coupling)", "known_error": "In our r²SCAN tests on four faces of Fe and Ni, work functions were 0.25 to 1.0 eV too low, and Fe's mean surface energy matched measurement; other magnets' are untested."}, "notes": ["The slab was started in the crystal's magnetic order, and no other was tried at the face.", "The surface stress is rough: in our test on one face of a metal, it went from 0.8 to 1.9 N/m with the mesh and the thickness.", "The moments are sizes, for each element's outermost atoms, however deep those lie. Each is within a sphere whose radius is about 0.4 of its atom's shortest bond, so a change in that bond at the face changes the value by that alone.", "The cut isn't flat, but goes round some atoms.", "The cut breaks 13.4 La–O (2.43 to 2.72 Å), 6.7 Co–O (2.01 to 2.09 Å) and 2.2 Ir–O (2.01 Å) bonds per nm², for the two new faces together.", "The slab's atoms weren't shaken in DFT, so any distortion that orders the orbitals at the face may have been missed. In our tests with a U on six faces whose ions have a choice of orbitals, shaking lowered two surface energies, by 12 and 23%.", "The slab is bare and stoichiometric. A learned potential (PET-OMat) chose its cut and starting positions, from which r²SCAN relaxed it. A reconstruction may have been missed, and no other thickness was tried.", "The values leave out spin–orbit coupling.", "The remaining notes are on the crystal's structure and ground state.", "The ground state's two gaps alone don't show whether spin–orbit coupling has inverted the bands.", "Without a U, r²SCAN can turn an insulating oxide or halide with moments into a metal.", "The magnetic orders were compared without spin–orbit coupling, which is strong on Ir, and can change which is lowest.", "r²SCAN can give a metal moments that are too large, or that the real one lacks, and can choose the wrong order."], "caution": "Some of these results are doubtful; see the notes after them.", "structure": {"cell": {"a": 5.496, "b": 5.803, "c": 9.506, "beta": 124.78}, "sites": [["La", "4e", 0.2328, 0.055, 0.7484], ["Co", "2a", 0, 0, 0], ["Ir", "2d", 0.5, 0, 0.5], ["O", "4e", 0.1584, 0.203, 0.4543], ["O", "4e", 0.265, 0.7043, 0.4588], ["O", "4e", 0.33, 0.0216, 0.2494]], "relaxed_in": "r²SCAN", "starting_structure": "a calculated one from the Materials Project", "slab": {"atoms": 80, "thickness_A": 11.1, "surface_cell": {"a": 7.99, "b": 11.21, "gamma": 88.0}}}, "values": {"surface_energy_J_per_m2": 1.31, "work_function_eV": 4.38, "tensile_surface_stress_averaged_over_directions_N_per_m": 1.3, "outer_atoms_move_out_from_slab_middle_A": {"O": -0.17}, "moment_within_spheres_of_topmost_atoms_μB": {"Co": 2.46, "Ir": 0.54}, "their_moment_within_spheres_in_the_crystal_μB": {"Co": 2.61, "Ir": 0.43}}, "ground_state": {"method": "r²SCAN", "program": "The DFT code, and the DFT code for spin–orbit coupling, in r²SCAN's locally collinear form", "energy_above_hull_meV_per_atom": 27, "magnetic_order": "ferromagnetic"}, "notes_on_the_results": {"notes": ["In r²SCAN+U (U = 2.3 eV on Co) the crystal has a gap of 0.20 eV. Here it's relaxed and cut without the U, which our slabs keep only for closed shells, or for magnets with a clear gap. The slab's d or f electrons may still have settled in other orbitals than the crystal's, which isn't checked directly.", "Another cut of this face gives 1.34 J/m².", "The remaining notes are on the crystal's structure and ground state.", "The run with the coupling has a gap of 0.16 eV, and the ground state has none without it, where one under 0.05 eV counts as none. With the coupling, single spins ended up to 41° from their starting order and axis, so its changes include that.", "With spin–orbit coupling, Ir's spin density can point many ways within each atom, and r²SCAN has no unique form for that. The run with it takes the locally collinear form, which follows the spin's direction at each point. The gap and Ir's spin can depend strongly on that choice, and on the code. The projected form, which is the DFT code's default and takes only the spin along one axis, tends to give narrower gaps, and the multicollinear form wider ones. None is known to be the most accurate."]}, "run_times": {"this_property": ["The learned potential PET-OMat, first guess at the structure, which DFT may not use (20 atoms): 9 s on 4 vCPUs (AMD EPYC).", "The learned potential PET-OMat, screening and relaxations of candidate slabs, 4 runs (at most 96 atoms): from 1.7 min (1 face) to 9.7 min (14 faces) on 16 vCPUs, summing to 15 min.", "r²SCAN relaxation in a fixed cell (80 atoms, 20 k-points, spin-polarised, cell with vacuum, 7 steps): 20 s on one H100 GPU.", "r²SCAN relaxation in a fixed cell, 4 runs (spin-polarised, cell with vacuum): from 7.0 min (40 atoms, 49 k-points, 7 steps) to 11 min (40 atoms, 35 k-points, 7 steps) on 16 vCPUs, summing to 35 min.", "r²SCAN single point, 7 runs (spin-polarised): from 2.1 min (20 atoms, 840 k-points) to 9.5 min (80 atoms, 35 k-points, cell with vacuum) on 16 vCPUs, summing to 37 min.", "r²SCAN single point (20 atoms, 840 k-points, spin-polarised): 6 s on one H100 GPU.", "r²SCAN single point with band energies (40 atoms, 70 k-points, bands at 29 k-points, spin-polarised, cell with vacuum): 11 min on 16 vCPUs (AMD EPYC).", "Together these used 26 vCPU-hours and 26 s of an H100.", "These runs were for 5 cuts of its faces together."]}}